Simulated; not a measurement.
{"series": "Capture at the (-1/-2) level of Pd on a cation's site, in several hosts", "what_changes": "the host", "about": "These values are gathered from the members' own records, and the series may have further members that aren't given here. A pair of members is compared in the methods that have both. The methods disagree on it if two put it in opposite orders, each by more than any stated margin, and it's otherwise too close to tell if one is within that margin. Signs are counted likewise. A percentage is null where the mean size is within the margin. Agreement between methods doesn't show that they're right.", "quantities": [{"quantity": "the level above the valence band, in eV", "methods_and_checks": ["DFT, in supercells of 120 to 224 sites, with the screened hybrid HSE06, r²SCAN with 1/ε∞ of exact exchange (DD-r²SCAN), the middle-range hybrid HISS and plain r²SCAN. Each has its own band edges and its own curves, along the line between the two charges' minima. A small v is a vacancy. HSE06's levels passed their lab check, missing 55 measured ones, mostly in Si, Ge and GaN, by 0.13 eV on average (10% of the gap), while HISS's and r²SCAN's failed it. HSE06's differences within a host missed by 0.14 eV, nearly their own mean size, its only three in oxides were about 0.4 eV too shallow, and no gate oxide or silicon nitride was checked."], "members": [{"member": "Pd_Ga in zinc-blende GaAs", "note": "Its own record has further notes.", "HSE06": 1.09, "DD-r²SCAN": 1.13, "HISS": 1.23, "r²SCAN": 0.93}, {"member": "Pd_In in zinc-blende InP", "note": "Its own record has further notes. It's outside the gap in r²SCAN.", "HSE06": 1.24, "DD-r²SCAN": 1.3, "HISS": 1.41, "r²SCAN": 1.04}, {"member": "Pd_Ga in zinc-blende GaP", "note": "Its own record has further notes.", "HSE06": 1.42, "DD-r²SCAN": 1.47, "HISS": 1.62, "r²SCAN": 1.2}, {"member": "Pd_Ga in wurtzite GaN", "note": "It's outside the gap in r²SCAN.", "HSE06": 2.98, "DD-r²SCAN": 3.26, "HISS": 3.3}, {"member": "Pd_Ti in tetragonal SrTiO₃", "note": "Its own record has further notes.", "HSE06": 2.26, "HISS": 2.55, "r²SCAN": 1.79}, {"member": "Pd_Ti in rutile TiO₂", "note": "Its own record has further notes.", "HSE06": 2.08, "DD-r²SCAN": 2.03, "HISS": 2.43, "r²SCAN": 1.49}, {"member": "Pd_Al in wurtzite AlN", "HSE06": 3.5, "DD-r²SCAN": 4.05, "HISS": 3.92, "r²SCAN": 3.07}, {"member": "Pd_Si in β-Si₃N₄", "note": "Its own record has further notes.", "HSE06": 2.66, "DD-r²SCAN": 3.16, "HISS": 2.97, "r²SCAN": 2.25}, {"member": "Pd_Mg in rock-salt MgO", "HSE06": 5.82, "DD-r²SCAN": 7.18, "HISS": 6.72, "r²SCAN": 5.07}, {"member": "Pd_Al in α-Al₂O₃", "HSE06": 5.73, "DD-r²SCAN": 6.87, "HISS": 6.35, "r²SCAN": 5.11}]}, {"quantity": "the mean of the two charges' relaxation energies, in eV", "methods_and_checks": ["DFT, in supercells of 120 to 224 sites, with the screened hybrid HSE06, r²SCAN with 1/ε∞ of exact exchange (DD-r²SCAN), the middle-range hybrid HISS and plain r²SCAN. Each has its own band edges and its own curves, along the line between the two charges' minima. A small v is a vacancy. These missed their lab check: 20 in HSE06, mostly in GaN, were too large by 0.17 eV on average (53% of their mean), as an offset and not a factor, though changes within a host were good to 28%."], "members": [{"member": "Pd_Ga in zinc-blende GaAs", "note": "Its own record has further notes."}, {"member": "Pd_In in zinc-blende InP", "note": "Its own record has further notes.", "HSE06": 0.17, "DD-r²SCAN": 0.17, "HISS": 0.18, "r²SCAN": 0.15}, {"member": "Pd_Ga in zinc-blende GaP", "note": "Its own record has further notes.", "HSE06": 0.18, "DD-r²SCAN": 0.17, "HISS": 0.18}, {"member": "Pd_Ga in wurtzite GaN", "HSE06": 0.54, "DD-r²SCAN": 0.55, "HISS": 0.6}, {"member": "Pd_Ti in tetragonal SrTiO₃", "note": "Its own record has further notes. r²SCAN's rests on an extended curve.", "HSE06": 1.2, "DD-r²SCAN": 1.21, "HISS": 1.35, "r²SCAN": 1.0}, {"member": "Pd_Ti in rutile TiO₂", "note": "Its own record has further notes.", "HSE06": 1.16, "HISS": 1.34, "r²SCAN": 0.9}, {"member": "Pd_Al in wurtzite AlN", "HSE06": 0.64, "DD-r²SCAN": 0.67, "r²SCAN": 0.63}, {"member": "Pd_Si in β-Si₃N₄", "note": "Its own record has further notes.", "DD-r²SCAN": 0.73, "HISS": 0.74, "r²SCAN": 0.67}, {"member": "Pd_Mg in rock-salt MgO", "HSE06": 1.41, "DD-r²SCAN": 1.49, "HISS": 1.47, "r²SCAN": 1.39}, {"member": "Pd_Al in α-Al₂O₃", "HSE06": 1.51, "DD-r²SCAN": 1.6, "HISS": 1.6, "r²SCAN": 1.45}]}, {"quantity": "the classical barrier to capturing an electron, in eV, where the level is in the gap and the curves give one under 2.5", "methods_and_checks": ["DFT, in supercells of 120 to 224 sites, with the screened hybrid HSE06, r²SCAN with 1/ε∞ of exact exchange (DD-r²SCAN), the middle-range hybrid HISS and plain r²SCAN. Each has its own band edges and its own curves, along the line between the two charges' minima. A small v is a vacancy. These missed their lab check: half of 16 in HSE06 were 0.12 to 2.3 eV where the measured activation energy is under 0.09, so a high one doesn't show that the real capture is slow."], "members": [{"member": "Pd_Ga in zinc-blende GaAs", "note": "Its own record has further notes. HSE06's, DD-r²SCAN's and HISS's rest on an extended curve.", "HSE06": 0.02, "DD-r²SCAN": 0.01, "r²SCAN": 0.02}, {"member": "Pd_In in zinc-blende InP", "note": "Its own record has further notes. DD-r²SCAN's and HISS's rest on an extended curve.", "HSE06": 0.0, "DD-r²SCAN": 0.0, "HISS": 0.03}, {"member": "Pd_Ga in zinc-blende GaP", "note": "Its own record has further notes. HSE06's, DD-r²SCAN's, HISS's and r²SCAN's rest on an extended curve."}, {"member": "Pd_Ga in wurtzite GaN", "HSE06": 0.04, "DD-r²SCAN": 0.01, "HISS": 0.01}, {"member": "Pd_Ti in tetragonal SrTiO₃", "note": "Its own record has further notes. DD-r²SCAN's rests on an extended curve.", "HSE06": 0.0, "DD-r²SCAN": 0.01, "HISS": 0.0, "r²SCAN": 0.06}, {"member": "Pd_Ti in rutile TiO₂", "note": "Its own record has further notes. HSE06's, DD-r²SCAN's and HISS's rest on an extended curve.", "HSE06": 0.01, "DD-r²SCAN": 0.02, "HISS": 0.03, "r²SCAN": 0.01}, {"member": "Pd_Al in wurtzite AlN", "note": "DD-r²SCAN's and r²SCAN's rest on an extended curve."}, {"member": "Pd_Si in β-Si₃N₄", "note": "Its own record has further notes. HSE06's and r²SCAN's rest on an extended curve."}, {"member": "Pd_Mg in rock-salt MgO", "HSE06": 0.09, "DD-r²SCAN": 0.0, "HISS": 0.02}, {"member": "Pd_Al in α-Al₂O₃", "note": "HSE06's, DD-r²SCAN's, HISS's and r²SCAN's rest on an extended curve.", "r²SCAN": 0.06}]}, {"quantity": "the classical barrier to capturing a hole, in eV, where the level is in the gap and the curves give one under 2.5", "methods_and_checks": ["DFT, in supercells of 120 to 224 sites, with the screened hybrid HSE06, r²SCAN with 1/ε∞ of exact exchange (DD-r²SCAN), the middle-range hybrid HISS and plain r²SCAN. Each has its own band edges and its own curves, along the line between the two charges' minima. A small v is a vacancy. These missed their lab check: half of 16 in HSE06 were 0.12 to 2.3 eV where the measured activation energy is under 0.09, so a high one doesn't show that the real capture is slow."], "members": [{"member": "Pd_Ga in zinc-blende GaAs", "note": "Its own record has further notes. HSE06's, DD-r²SCAN's, HISS's and r²SCAN's rest on an extended curve."}, {"member": "Pd_In in zinc-blende InP", "note": "Its own record has further notes. HSE06's, DD-r²SCAN's and HISS's rest on an extended curve."}, {"member": "Pd_Ga in zinc-blende GaP", "note": "Its own record has further notes. HSE06's, DD-r²SCAN's and r²SCAN's rest on an extended curve."}, {"member": "Pd_Ga in wurtzite GaN", "note": "HSE06's rests on an extended curve."}, {"member": "Pd_Ti in tetragonal SrTiO₃", "note": "Its own record has further notes. HSE06's, DD-r²SCAN's, HISS's and r²SCAN's rest on an extended curve."}, {"member": "Pd_Ti in rutile TiO₂", "note": "Its own record has further notes. HSE06's, DD-r²SCAN's, HISS's and r²SCAN's rest on an extended curve.", "r²SCAN": 0.09}, {"member": "Pd_Al in wurtzite AlN", "note": "HSE06's is over 2.5. r²SCAN's rests on an extended curve."}, {"member": "Pd_Si in β-Si₃N₄", "note": "Its own record has further notes. HSE06's, DD-r²SCAN's, HISS's and r²SCAN's rest on an extended curve."}, {"member": "Pd_Mg in rock-salt MgO", "note": "HSE06's is over 2.5."}, {"member": "Pd_Al in α-Al₂O₃", "note": "HSE06's is over 2.5."}]}]}